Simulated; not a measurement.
{"material": "amorphous Be₀.₉Ba₀.₁O₀.₈₆N₀.₁ on monolayer MoSe₂", "family": "amorphous insulators on monolayer channels", "design": {"channel": "MoSe2", "host": "Be", "guest": "Ba", "share": 0.1, "nitrogen": 0.1}, "what": "one periodic stack of amorphous Be₀.₉Ba₀.₁O₀.₈₆N₀.₁ and monolayer MoSe₂, with two interfaces", "formula": "Ba9Be79Mo12H8N8O80Se24", "method": "A stack is periodic, with one perfect trigonal prismatic sheet of 12 formula units between the two faces of a film of the insulator. The film was melted and quenched alone by the learned potential PET-MAD, with every mass set to 25 u, and four hydrogens on each face, which extra anions balance (two H₂O in an oxide). Restraints kept it within 21 Å, the anions apart, and each hydrogen on an anion near its face. That potential, with D3's dispersion, laid the sheet on the film and set the stack's height. Then r²SCAN+rVV10 relaxed its atoms for up to about eight steps at Γ, and r²SCAN at one other k-point lined up the sheet and the film's middle by the potentials at their atoms. The insulator's edges are medians over 6 cells of the glass alone, which PET-MAD quenched and r²SCAN relaxed. They are from PBE0 with 1/ε∞ of exact exchange, in one snapshot of PET-MAD's zero-point and 300 K vibrations. The sheet is cut from the 2H crystal, as r²SCAN+rVV10 relaxes that. Its edges are the free sheet's in HSE06, each moved as spin–orbit coupling moves r²SCAN's. The code is our DFT code, but for the crystal, the spin–orbit shifts and the glass's ε∞, which are VASP's.", "check_against_measurements": {"summary": "This method failed its check, against 20 barriers for holes by photoemission on MoS₂ and WS₂ of one or more layers. A change of insulator was 1.31 eV off (root mean square), where 0.5 was allowed and predicting no change gives 1.28. The values were 1.0 eV off, and the worst, one each of TiO₂ and ZnO, 2.5 eV. Three changes of channel on silica were 0.95 eV off, against 0.57. Six conduction edges by internal photoemission were from 0.4 eV too low to 1.4 eV too high. These figures are from before hydrogen was tethered to the anions in the melt. The channel's gap, which the barrier for electrons subtracts, is unchecked, as are the density, the permittivity and the bonds.", "properties": {}}, "caveats": ["The barriers rest on the dipoles of the film's faces, which the potential and the assumed amount of hydrogen set, and the standard errors leave that out. The potential feels no long-range field, and nothing keeps a film unpolarised. So a stack's barriers are for the film's middle, between faces whose own can differ by 2 eV. An insulator that is grown on a sheet may meet it quite differently, and its screening of the sheet's gap isn't included.", "A stack has a gap if r²SCAN gives it over 0.3 eV at its one k-point. The others are averaged in, and the mean is unsound if they are the majority.", "By our own rule, a cell is partly crystallised if its cations' strongest Bragg peak is over half a perfect crystal's. Glassy ones have 0.15 to 0.4 of it, and some lie between.", "The hybrid's gaps of these glasses can miss those of real films by about 2 eV either way. Silica's is 9.9 eV against a measured 8.9 (Afanas'ev and Stesmans, 2000).", "The quick quench leaves defects in some films, such as molecules of water, or silicon with under four anions."], "this_stack": {"electron_barrier_ev": 3.737, "hole_barrier_ev": 1.124, "r2scan_gap_at_one_k_point_ev": 0.505}, "mean_of_all_stacks": {"electron_barrier_ev": 3.432, "hole_barrier_ev": 1.429, "percent_with_a_gap": 93.75}, "partly_crystallised": false, "strongest_bragg_peak_of_the_cations": 0.142, "closest_pair_across_without_hydrogen": {"atoms": "Se–O", "angstrom": 3.13}, "hydrogens_on_no_anion": 0, "oxygens_with_two_or_more_hydrogens": 1, "quench_ps": 15.0, "structure_from_learned_potential": {"lattice_angstrom": [[11.46, 0.0, 0.0], [-5.73, 9.924, 0.0], [0.0, 0.0, 25.049]], "sites_fractional": [["Mo", 0.1663, 0.6428, 0.0752], ["Se", 0.8332, 0.3095, 0.0094], ["Se", 0.8329, 0.3101, 0.1418], ["Mo", 0.3358, 0.9756, 0.0746], ["Se", 0.9991, 0.6406, 0.0085], ["Se", 0.9994, 0.6424, 0.1411], ["Mo", 0.1655, 0.143, 0.0754], ["Se", 0.831, 0.8056, 0.0096], ["Se", 0.8326, 0.8069, 0.1395], ["Mo", 0.3321, 0.4766, 0.0766], ["Se", 0.9997, 0.1428, 0.009], ["Se", 0.9981, 0.1414, 0.1414], ["Mo", 0.4982, 0.8079, 0.0753], ["Se", 0.1666, 0.4755, 0.0097], ["Se", 0.1644, 0.4766, 0.1421], ["Mo", 0.5001, 0.309, 0.0763], ["Se", 0.1672, 0.9761, 0.0092], ["Se", 0.166, 0.9725, 0.1386], ["Mo", 0.6639, 0.6399, 0.0755], ["Se", 0.3338, 0.3106, 0.011], ["Se", 0.3318, 0.3086, 0.1421], ["Mo", 0.8331, 0.9749, 0.0748], ["Se", 0.498, 0.6409, 0.0095], ["Se", 0.4992, 0.6433, 0.142], ["Mo", 0.6667, 0.1442, 0.0756], ["Se", 0.3333, 0.8085, 0.0086], ["Se", 0.3326, 0.8093, 0.1413], ["Mo", 0.8327, 0.4758, 0.0755], ["Se", 0.5012, 0.1442, 0.0093], ["Se", 0.4994, 0.1416, 0.1419], ["Mo", 0.9984, 0.8059, 0.0743], ["Se", 0.6649, 0.4743, 0.0094], ["Se", 0.6665, 0.4756, 0.1422], ["Mo", 0.9994, 0.3096, 0.0757], ["Se", 0.6655, 0.9757, 0.0095], ["Se", 0.6667, 0.9761, 0.1405], ["Be", 0.2103, 0.7021, 0.4017], ["Be", 0.5231, 0.5666, 0.6909], ["O", 0.903, 0.3248, 0.8104], ["O", 0.9612, 0.353, 0.324], ["O", 0.0737, 0.9307, 0.3665], ["Ba", 0.4815, 0.009, 0.4297], ["O", 0.7982, 0.1454, 0.267], ["O", 0.1653, 0.4953, 0.5097], ["Be", 0.9715, 0.9652, 0.3869], ["Be", 0.3369, 0.1522, 0.7704], ["O", 0.2844, 0.1392, 0.5311], ["O", 0.021, 0.8099, 0.754], ["O", 0.8187, 0.4068, 0.6578], ["O", 0.8109, 0.7914, 0.5953], ["Be", 0.594, 0.802, 0.6192], ["Be", 0.121, 0.228, 0.3446], ["Ba", 0.1634, 0.0774, 0.2605], ["Be", 0.063, 0.4914, 0.2959], ["O", 0.0943, 0.9919, 0.6726], ["O", 0.6403, 0.2221, 0.4927], ["O", 0.3223, 0.3991, 0.5502], ["O", 0.724, 0.4859, 0.4822], ["Be", 0.6054, 0.1148, 0.5365], ["O", 0.5656, 0.0225, 0.677], ["Be", 0.1191, 0.0167, 0.5475], ["Be", 0.6718, 0.6538, 0.5836], ["Be", 0.2222, 0.2379, 0.5447], ["Ba", 0.4854, 0.357, 0.464], ["O", 0.5558, 0.7133, 0.6725], ["Be", 0.3592, 0.3742, 0.833], ["Be", 0.6912, 0.9359, 0.4812], ["O", 0.2451, 0.8111, 0.769], ["Be", 0.57, 0.5865, 0.351], ["O", 0.8136, 0.9119, 0.899], ["Be", 0.1861, 0.8993, 0.343], ["O", 0.2846, 0.0989, 0.4266], ["O", 0.0628, 0.7706, 0.8495], ["N", 0.681, 0.5185, 0.5953], ["Be", 0.1008, 0.547, 0.4674], ["Be", 0.1584, 0.5235, 0.6144], ["Be", 0.5579, 0.407, 0.63], ["Be", 0.5563, 0.0853, 0.7322], ["O", 0.1195, 0.801, 0.2881], ["Be", 0.3211, 0.6985, 0.3226], ["Be", 0.4777, 0.6827, 0.4002], ["O", 0.7034, 0.3247, 0.2917], ["Be", 0.7014, 0.8363, 0.4098], ["Be", 0.81, 0.2196, 0.7578], ["O", 0.8136, 0.4078, 0.3774], ["Be", 0.4082, 0.9581, 0.2995], ["Be", 0.2251, 0.3991, 0.5066], ["Be", 0.3182, 0.3791, 0.6876], ["Be", 0.207, 0.7378, 0.7109], ["O", 0.441, 0.4383, 0.6451], ["O", 0.362, 0.5208, 0.7159], ["O", 0.5196, 0.2485, 0.3713], ["O", 0.9278, 0.6716, 0.6425], ["Be", 0.4908, 0.4579, 0.7697], ["O", 0.4382, 0.5188, 0.3876], ["Be", 0.0268, 0.3155, 0.7812], ["Be", 0.8068, 0.5325, 0.6302], ["Be", 0.315, 0.3872, 0.3706], ["Be", 0.9729, 0.4311, 0.6787], ["Be", 0.9767, 0.6733, 0.2785], ["O", 0.3129, 0.5771, 0.6204], ["N", 0.1593, 0.2467, 0.4814], ["O", 0.0986, 0.8869, 0.5789], ["O", 0.8755, 0.9206, 0.8023], ["Be", 0.6825, 0.3024, 0.6866], ["Be", 0.6259, 0.9496, 0.7933], ["O", 0.4372, 0.0188, 0.5441], ["Be", 0.7805, 0.5343, 0.54], ["O", 0.4688, 0.5263, 0.8219], ["O", 0.7056, 0.1761, 0.5933], ["O", 0.4966, 0.9579, 0.7785], ["O", 0.9663, 0.5382, 0.2797], ["O", 0.3725, 0.8163, 0.2852], ["N", 0.0679, 0.9409, 0.4832], ["Be", 0.0786, 0.2595, 0.4293], ["Be", 0.3046, 0.5366, 0.7712], ["O", 0.9545, 0.3042, 0.7205], ["Ba", 0.6411, 0.8883, 0.2791], ["Be", 0.2115, 0.6521, 0.5334], ["Be", 0.4088, 0.6977, 0.5828], ["O", 0.1084, 0.6747, 0.4985], ["O", 0.3294, 0.076, 0.626], ["Be", 0.505, 0.7154, 0.5106], ["O", 0.6184, 0.8217, 0.821], ["Be", 0.3901, 0.6464, 0.6783], ["Be", 0.1583, 0.9449, 0.4236], ["Ba", 0.8958, 0.566, 0.7743], ["Be", 0.4518, 0.8817, 0.6644], ["Be", 0.9387, 0.3874, 0.3916], ["O", 0.7288, 0.954, 0.6174], ["O", 0.2033, 0.8341, 0.4012], ["O", 0.1798, 0.4087, 0.785], ["O", 0.1197, 0.6272, 0.592], ["O", 0.9343, 0.2657, 0.4305], ["Ba", 0.0803, 0.0291, 0.8707], ["O", 0.2571, 0.0177, 0.8044], ["Be", 0.3527, 0.9719, 0.7743], ["Be", 0.6663, 0.3714, 0.352], ["Ba", 0.9282, 0.2215, 0.5364], ["O", 0.5801, 0.5985, 0.2791], ["O", 0.6146, 0.7441, 0.3625], ["O", 0.2785, 0.2492, 0.346], ["Be", 0.1996, 0.1185, 0.4722], ["O", 0.8903, 0.908, 0.2608], ["Be", 0.1393, 0.8497, 0.7963], ["Be", 0.4665, 0.8993, 0.5481], ["Be", 0.0613, 0.8098, 0.5191], ["Be", 0.0593, 0.3044, 0.6792], ["Be", 0.8671, 0.119, 0.4087], ["Be", 0.094, 0.8788, 0.7045], ["O", 0.21, 0.554, 0.3111], ["N", 0.3459, 0.2981, 0.7731], ["Be", 0.4899, 0.147, 0.3264], ["Be", 0.7618, 0.8705, 0.8425], ["Be", 0.8526, 0.4086, 0.3133], ["O", 0.9213, 0.6828, 0.5386], ["O", 0.8233, 0.947, 0.5134], ["N", 0.0856, 0.5439, 0.4056], ["Be", 0.7103, 0.5868, 0.2959], ["Be", 0.788, 0.3329, 0.5971], ["O", 0.6881, 0.2335, 0.738], ["O", 0.8517, 0.6849, 0.2798], ["O", 0.0369, 0.1764, 0.7876], ["N", 0.5397, 0.6715, 0.5683], ["O", 0.5742, 0.7622, 0.4571], ["Be", 0.9331, 0.7635, 0.5928], ["O", 0.2823, 0.292, 0.8814], ["O", 0.6658, 0.5184, 0.3511], ["O", 0.7675, 0.0672, 0.7753], ["Be", 0.1262, 0.1259, 0.646], ["O", 0.6093, 0.9769, 0.5175], ["O", 0.1761, 0.8272, 0.6697], ["Be", 0.3581, 0.081, 0.5653], ["Be", 0.9398, 0.2267, 0.2893], ["Be", 0.7479, 0.3675, 0.4988], ["O", 0.5615, 0.0689, 0.3055], ["N", 0.8595, 0.4321, 0.5484], ["Be", 0.3768, 0.7948, 0.7669], ["Be", 0.9127, 0.9118, 0.4761], ["O", 0.4733, 0.8431, 0.6086], ["O", 0.0637, 0.2121, 0.288], ["O", 0.3573, 0.7162, 0.3855], ["Be", 0.7953, 0.9078, 0.5734], ["Be", 0.8959, 0.057, 0.7868], ["Be", 0.6672, 0.0498, 0.6289], ["Ba", 0.8062, 0.8176, 0.7067], ["Be", 0.1661, 0.4919, 0.3693], ["O", 0.0719, 0.5868, 0.6978], ["Be", 0.1865, 0.9471, 0.6322], ["O", 0.8478, 0.8562, 0.4201], ["Be", 0.9924, 0.5855, 0.5467], ["O", 0.3706, 0.6757, 0.7972], ["Be", 0.3382, 0.157, 0.3675], ["Be", 0.1889, 0.2768, 0.7706], ["O", 0.4134, 0.0969, 0.7305], ["Be", 0.696, 0.1871, 0.2833], ["N", 0.3316, 0.0351, 0.3229], ["Ba", 0.8986, 0.6476, 0.4105], ["Be", 0.0688, 0.6772, 0.6461], ["O", 0.7291, 0.9943, 0.4199], ["O", 0.3728, 0.7382, 0.5258], ["Be", 0.4951, 0.6763, 0.8187], ["Be", 0.4064, 0.5075, 0.5928], ["O", 0.5554, 0.2866, 0.6599], ["O", 0.1672, 0.2603, 0.6821], ["Be", 0.4308, 0.1471, 0.6701], ["O", 0.9958, 0.1124, 0.3873], ["O", 0.6109, 0.5421, 0.7321], ["O", 0.0472, 0.3865, 0.6336], ["O", 0.1011, 0.129, 0.585], ["O", 0.1726, 0.3642, 0.383], ["O", 0.3584, 0.7589, 0.7008], ["H", 0.879, 0.9067, 0.2226], ["H", 0.5115, 0.5228, 0.2599], ["H", 0.8725, 0.805, 0.2695], ["H", 0.1927, 0.7871, 0.2757], ["H", 0.8777, 0.289, 0.8458], ["H", 0.2996, 0.3364, 0.9154], ["H", 0.7527, 0.8984, 0.9275], ["H", 0.1155, 0.7537, 0.8748]]}, "structure_after_r2scan": {"lattice_angstrom": [[11.46, 0.0, 0.0], [-5.73, 9.924, 0.0], [0.0, 0.0, 25.049]], "sites_fractional": [["Mo", 0.1832, 0.5904, 0.0759], ["Se", 0.8489, 0.2571, 0.0093], ["Se", 0.8505, 0.2581, 0.1429], ["Mo", 0.351, 0.923, 0.0761], ["Se", 0.0161, 0.5892, 0.0093], ["Se", 0.0165, 0.5898, 0.1425], ["Mo", 0.1835, 0.09, 0.0759], ["Se", 0.8492, 0.7537, 0.0094], ["Se", 0.8488, 0.7539, 0.1414], ["Mo", 0.3486, 0.4223, 0.076], ["Se", 0.0164, 0.0901, 0.0095], ["Se", 0.0147, 0.0906, 0.1408], ["Mo", 0.5148, 0.7552, 0.0756], ["Se", 0.183, 0.4238, 0.0096], ["Se", 0.182, 0.4232, 0.1426], ["Mo", 0.5167, 0.2559, 0.0768], ["Se", 0.1838, 0.9231, 0.0095], ["Se", 0.1829, 0.9216, 0.1418], ["Mo", 0.6818, 0.5882, 0.0758], ["Se", 0.3511, 0.2561, 0.0101], ["Se", 0.3496, 0.2566, 0.1427], ["Mo", 0.8493, 0.9212, 0.0751], ["Se", 0.515, 0.5884, 0.0093], ["Se", 0.5153, 0.589, 0.1421], ["Mo", 0.6839, 0.0913, 0.0763], ["Se", 0.3495, 0.7565, 0.0093], ["Se", 0.3496, 0.7557, 0.1427], ["Mo", 0.8497, 0.4233, 0.076], ["Se", 0.5171, 0.0904, 0.0101], ["Se", 0.5171, 0.0893, 0.1434], ["Mo", 0.0159, 0.7552, 0.0755], ["Se", 0.682, 0.4217, 0.0098], ["Se", 0.6837, 0.4236, 0.1432], ["Mo", 0.0156, 0.2578, 0.0755], ["Se", 0.6819, 0.9234, 0.0098], ["Se", 0.683, 0.9224, 0.1414], ["Be", 0.2078, 0.7119, 0.4003], ["Be", 0.5199, 0.5777, 0.6931], ["O", 0.9027, 0.3449, 0.8106], ["O", 0.9549, 0.3588, 0.322], ["O", 0.0691, 0.9389, 0.3651], ["Ba", 0.4791, 0.0211, 0.4282], ["O", 0.7926, 0.1541, 0.2628], ["O", 0.1631, 0.5063, 0.5091], ["Be", 0.9671, 0.9727, 0.3869], ["Be", 0.3376, 0.1661, 0.7755], ["O", 0.282, 0.1507, 0.5304], ["O", 0.0202, 0.8253, 0.7554], ["O", 0.8167, 0.4205, 0.6585], ["O", 0.81, 0.8053, 0.5947], ["Be", 0.5907, 0.8131, 0.6195], ["Be", 0.1147, 0.2338, 0.3424], ["Ba", 0.1503, 0.0718, 0.2611], ["Be", 0.0569, 0.4981, 0.2948], ["O", 0.0873, 0.0021, 0.6721], ["O", 0.6351, 0.2339, 0.4922], ["O", 0.3203, 0.411, 0.55], ["O", 0.7229, 0.4987, 0.4824], ["Be", 0.6026, 0.1277, 0.5364], ["O", 0.5643, 0.0355, 0.6776], ["Be", 0.1176, 0.0278, 0.5466], ["Be", 0.6703, 0.6666, 0.5834], ["Be", 0.2204, 0.2495, 0.5435], ["Ba", 0.4833, 0.3669, 0.4635], ["O", 0.5536, 0.7246, 0.6734], ["Be", 0.3635, 0.3922, 0.8415], ["Be", 0.6925, 0.9539, 0.4812], ["O", 0.2448, 0.8235, 0.7695], ["Be", 0.567, 0.5949, 0.3503], ["O", 0.8067, 0.8524, 0.8986], ["Be", 0.1823, 0.9065, 0.343], ["O", 0.2815, 0.1086, 0.4253], ["O", 0.062, 0.7771, 0.8501], ["N", 0.6796, 0.5311, 0.5959], ["Be", 0.0975, 0.5568, 0.4665], ["Be", 0.155, 0.5365, 0.6144], ["Be", 0.5558, 0.4201, 0.6305], ["Be", 0.5555, 0.0984, 0.7329], ["O", 0.1137, 0.8074, 0.2876], ["Be", 0.3164, 0.7066, 0.32], ["Be", 0.4726, 0.6905, 0.399], ["O", 0.698, 0.3317, 0.2897], ["Be", 0.6957, 0.843, 0.4104], ["Be", 0.8081, 0.2348, 0.7594], ["O", 0.8086, 0.4148, 0.376], ["Be", 0.4042, 0.9661, 0.2981], ["Be", 0.2247, 0.4117, 0.5053], ["Be", 0.3091, 0.3986, 0.6809], ["Be", 0.2057, 0.7506, 0.7114], ["O", 0.4401, 0.4539, 0.6448], ["O", 0.3544, 0.5307, 0.7159], ["O", 0.5154, 0.2579, 0.3695], ["O", 0.9264, 0.6867, 0.6436], ["Be", 0.4873, 0.4692, 0.7748], ["O", 0.4332, 0.5255, 0.3852], ["Be", 0.0267, 0.3327, 0.7822], ["Be", 0.8052, 0.5473, 0.6315], ["Be", 0.31, 0.3933, 0.3682], ["Be", 0.9705, 0.4445, 0.6793], ["Be", 0.9718, 0.6801, 0.2768], ["O", 0.3096, 0.5891, 0.6208], ["N", 0.1603, 0.2602, 0.4794], ["O", 0.0985, 0.899, 0.5785], ["O", 0.8763, 0.9394, 0.8048], ["Be", 0.6802, 0.3165, 0.6875], ["Be", 0.6262, 0.9637, 0.796], ["O", 0.4351, 0.0323, 0.5456], ["Be", 0.7787, 0.5465, 0.5404], ["O", 0.4739, 0.5424, 0.8281], ["O", 0.7041, 0.1885, 0.5933], ["O", 0.4965, 0.971, 0.7796], ["O", 0.96, 0.5446, 0.278], ["O", 0.3668, 0.8245, 0.2822], ["N", 0.0651, 0.9517, 0.4824], ["Be", 0.0759, 0.2695, 0.4276], ["Be", 0.2996, 0.5518, 0.7705], ["O", 0.9549, 0.3173, 0.7215], ["Ba", 0.6388, 0.8971, 0.281], ["Be", 0.2086, 0.6637, 0.5324], ["Be", 0.4049, 0.7101, 0.5828], ["O", 0.1047, 0.6849, 0.4974], ["O", 0.3254, 0.091, 0.6271], ["Be", 0.502, 0.7284, 0.5102], ["O", 0.6193, 0.8362, 0.8241], ["Be", 0.3885, 0.6596, 0.6785], ["Be", 0.1555, 0.9548, 0.423], ["Ba", 0.8859, 0.5789, 0.7744], ["Be", 0.45, 0.8951, 0.6647], ["Be", 0.9339, 0.3952, 0.3912], ["O", 0.7266, 0.9656, 0.6182], ["O", 0.1997, 0.8432, 0.4006], ["O", 0.1791, 0.4271, 0.7893], ["O", 0.1172, 0.6404, 0.5919], ["O", 0.9307, 0.2746, 0.4296], ["Ba", 0.0777, 0.0323, 0.8698], ["O", 0.2583, 0.0281, 0.808], ["Be", 0.3516, 0.9847, 0.7754], ["Be", 0.662, 0.3803, 0.3506], ["Ba", 0.9316, 0.238, 0.5361], ["O", 0.5755, 0.607, 0.2766], ["O", 0.6119, 0.7519, 0.3619], ["O", 0.2725, 0.2548, 0.3434], ["Be", 0.1973, 0.1299, 0.4709], ["O", 0.8762, 0.9082, 0.2546], ["Be", 0.1377, 0.8578, 0.7971], ["Be", 0.4632, 0.9124, 0.5484], ["Be", 0.0576, 0.82, 0.5185], ["Be", 0.0554, 0.3153, 0.6784], ["Be", 0.8637, 0.1279, 0.4079], ["Be", 0.0905, 0.8915, 0.7049], ["O", 0.2047, 0.5618, 0.3087], ["N", 0.3458, 0.3103, 0.7837], ["Be", 0.4864, 0.1563, 0.3247], ["Be", 0.76, 0.8662, 0.8431], ["Be", 0.8469, 0.4144, 0.3121], ["O", 0.9194, 0.6942, 0.5391], ["O", 0.8212, 0.9613, 0.5129], ["N", 0.0828, 0.5527, 0.4042], ["Be", 0.7041, 0.5933, 0.2931], ["Be", 0.7865, 0.3452, 0.5972], ["O", 0.6859, 0.247, 0.7389], ["O", 0.8448, 0.6897, 0.2732], ["O", 0.037, 0.1942, 0.7928], ["N", 0.5374, 0.6846, 0.5683], ["O", 0.5661, 0.7676, 0.4557], ["Be", 0.9319, 0.7766, 0.5927], ["O", 0.272, 0.3156, 0.8888], ["O", 0.6644, 0.5288, 0.3488], ["O", 0.7669, 0.0841, 0.7785], ["Be", 0.123, 0.1373, 0.6441], ["O", 0.6052, 0.9879, 0.5171], ["O", 0.1746, 0.8409, 0.6704], ["Be", 0.3558, 0.0953, 0.5662], ["Be", 0.9337, 0.2334, 0.2869], ["Be", 0.7447, 0.3788, 0.4991], ["O", 0.5578, 0.0764, 0.305], ["N", 0.8584, 0.4432, 0.5481], ["Be", 0.3778, 0.8084, 0.7673], ["Be", 0.9088, 0.9216, 0.476], ["O", 0.4711, 0.8555, 0.6091], ["O", 0.0548, 0.2137, 0.2859], ["O", 0.354, 0.726, 0.3826], ["Be", 0.7938, 0.9218, 0.5732], ["Be", 0.8952, 0.075, 0.7905], ["Be", 0.6649, 0.0626, 0.629], ["Ba", 0.8072, 0.8408, 0.7048], ["Be", 0.1627, 0.5, 0.3676], ["O", 0.0703, 0.6001, 0.6983], ["Be", 0.1833, 0.9597, 0.6323], ["O", 0.8428, 0.8639, 0.4203], ["Be", 0.99, 0.5974, 0.5464], ["O", 0.3735, 0.6896, 0.7972], ["Be", 0.3338, 0.1658, 0.366], ["Be", 0.1924, 0.2964, 0.7826], ["O", 0.411, 0.1112, 0.7325], ["Be", 0.6907, 0.1943, 0.2815], ["N", 0.3278, 0.0425, 0.3219], ["Ba", 0.8965, 0.656, 0.4106], ["Be", 0.0669, 0.6908, 0.6464], ["O", 0.7245, 0.0039, 0.4194], ["O", 0.3691, 0.751, 0.5262], ["Be", 0.4957, 0.6897, 0.8213], ["Be", 0.4072, 0.5217, 0.5916], ["O", 0.5525, 0.3001, 0.6611], ["O", 0.165, 0.2736, 0.6779], ["Be", 0.4265, 0.1616, 0.6717], ["O", 0.9911, 0.1199, 0.386], ["O", 0.6043, 0.5534, 0.7356], ["O", 0.0423, 0.3993, 0.6336], ["O", 0.0971, 0.1391, 0.5831], ["O", 0.1672, 0.371, 0.3801], ["O", 0.3574, 0.7721, 0.7012], ["H", 0.8661, 0.9186, 0.217], ["H", 0.5015, 0.5294, 0.2603], ["H", 0.8596, 0.798, 0.2621], ["H", 0.188, 0.7943, 0.2756], ["H", 0.8791, 0.3127, 0.8466], ["H", 0.2601, 0.3718, 0.9143], ["H", 0.7387, 0.8069, 0.9252], ["H", 0.1169, 0.7576, 0.8734]]}, "definitions": "The barrier for holes is the channel's valence edge less the insulator's, and that for electrons is the insulator's conduction edge less the channel's. By our own rule, the glass's valence edge passes over one filled level for every 20 anions, which in oxides usually puts it 0.2 to 0.7 eV under the highest, and with nitrogen can put it further. Its conduction edge passes over up to as many empty levels that are spread over fewer than ten atoms.", "run_times": ["r²SCAN and HSE06 on the channel in our DFT code, 2 runs (3 to 12 atoms): 10 to 58 s each on 16 vCPUs (AMD EPYC).", "melt, quench and vibrations of the glass with PET-MAD, 6 runs (143 atoms): 3,518 to 4,256 s each on 4 vCPUs (AMD EPYC).", "r²SCAN relaxation of the glass in our DFT code, 6 runs (143 atoms): 93 to 557 s each on 16 vCPUs (AMD EPYC, Intel Xeon).", "levels of the glass in our DFT code, once with HSE06 and twice with dielectric-dependent PBE0, 6 runs (143 atoms): 152 to 284 s each on 16 vCPUs (AMD EPYC, Intel Xeon).", "melt and quench of the film with PET-MAD, 16 runs (184 atoms): 2,862 to 7,077 s each on 4 vCPUs (AMD EPYC).", "relaxation of the sheet on the film with PET-MAD and D3, 16 runs (220 atoms): 398 to 995 s each on 4 vCPUs (AMD EPYC, Intel Xeon).", "r²SCAN+rVV10 relaxation of the stack in our DFT code, 16 runs (220 atoms): 69 to 180 s each on 16 vCPUs (AMD EPYC, Intel Xeon)."]}